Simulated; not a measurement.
{"formula": "Si", "space_group": "Fd-3m", "property": "point defect", "of": {"defect": "Cu on Si's site"}, "method": {"name": "HSE06 supercell at one k-point, with the atoms relaxed from where r²SCAN left them after a search in PBEsol, and corrected for its size, with r²SCAN's changes of energy in a larger supercell of 128 atoms", "program": "VASP 6.6.1, with our DFT code for the band gap and the permittivities, our DFT code for the step to the valence-band top, and pydefect 0.10.1 for the correction", "known_error": "Twelve levels of V to Ni in five semiconductors, none an oxide or halide, lay 0.2 eV too near the valence band on average and up to 0.75; those tests had no larger supercell and no relaxation in the hybrid. This method failed a later check on 3d metals on a host atom's site, though it would have passed without the cases in Ge. It missed 10 of 29 measured levels, and we allowed at most a fifth. With each missed one put at a band edge, it was off by 22% of the gap on average, and a guess of mid-gap by 22%. That leaves out 16 more, which it hadn't settled or hadn't been run for. Of the 14 in hosts other than Ge it missed 1, and was off by 9%, against that guess's 22%. Any check of this hybrid's levels against measurement, here or in the notes, used r²SCAN's step from the supercell's highest filled level to the valence-band top. None was repeated with the hybrid's own step, which is used here. That step is calculated in our DFT code, and is taken to be the same in VASP."}, "notes": ["Each charge's spin was chosen at a k-point that splits degenerate levels, and in PBEsol unless another came close there, so a higher one may be the true one. Only the nearest neighbours are listed, so longer bonds may be left out."], "caution": "Some of these results are doubtful; see the notes after them.", "values": {"host_band_gap_eV": 1.15, "stable_charges": [1, 0, -1, -2], "transition_levels": [{"charges": "+1/0", "above_valence_band_eV": null, "below_conduction_band_eV": null}, {"charges": "0/-1", "above_valence_band_eV": null, "below_conduction_band_eV": null}, {"charges": "-1/-2", "above_valence_band_eV": 1.02, "below_conduction_band_eV": 0.13}]}, "measured": ["Measured on Si (Fd-3m): defect level below the conduction band 0.16 eV (for Cu, double acceptor, substitutional).", "Measured on Si (Fd-3m): defect level below the conduction band 0.167 eV (for Cu, substitutional, double acceptor (-/2-), DLTS activation energy)."], "structure": {"origin_choice": 2, "cell": {"a": 5.444}, "sites": [["Si", "8a", 0.125, 0.125, 0.125]], "relaxed_in": "r²SCAN", "starting_structure": "a measured one from the Crystallography Open Database"}, "ground_state": {"method": "r²SCAN", "program": "our DFT code", "energy_above_hull_meV_per_atom": 0, "magnetic_order": "none"}, "notes_on_the_results": {"notes": ["Charges from +1 to −3 were calculated, in a supercell of 54 atoms whose images lie 11.5 Å apart. There, at one mean-value k-point, away from Γ, VASP relaxed 15 defect structures with PBEsol, and then, with r²SCAN, the best at each charge that the defect held. A relaxation stops, often at its first step in the second functional, once it is predicted to gain under 4 meV more in the first or 8 meV in the second, and that gain is counted. One that runs out of steps may have up to 50 meV left. The size correction (after Kumagai and Oba) uses a static permittivity of 11.7.", "VASP then relaxed the perfect cell and five of the defect's structures in HSE06, on the same lattice. The perfect cell's atoms hardly moved. The valence-band top is the perfect cell's highest level, moved by HSE06's own step from its k-point to the true top, and the gap of 1.1 eV is HSE06's by our DFT code. The step from the perfect cell's highest filled level to the valence-band top is 0.23 eV, by two HSE06 runs in our DFT code on r²SCAN's structures: the perfect supercell at its one k-point, and the crystal's own cell on a k-mesh. Having only one k-point shifts that level, usually downwards through the exact exchange, and counting the step from it cancels that error.", "A carrier that is widely spread in r²SCAN isn't shown to be localised in the hybrid. In so small a cell its exchange with itself and the size correction then make its level too deep, so that isn't settled. In our tests such acceptors came out 0.15 to 0.35 eV deeper than measured.", "The study in r²SCAN doesn't give +1 as a stable charge. In the hybrid, our test of the orbitals doesn't show the last carriers there to be the band's own. They may still lie largely on the host's atoms, so that charge is less sure.", "With r²SCAN, VASP also relaxed the states that are stable or nearly so in a larger supercell, of 128 atoms whose images lie 15.4 Å apart, and corrected them likewise. That changed their energies by +0.13 eV at +1, +0.19 eV at 0, +0.21 eV at −1 and +0.09 eV at −2. HSE06 wasn't run in that cell, and its energies at those charges are given the same changes. A still larger cell might move a level by up to as much again, either way.", "As the Fermi level rises through the gap, the defect's charge goes from +1 to 0, then −1, then −2. (+1/0) isn't settled, and came out 0.22 eV above the valence-band top and 0.92 eV below the conduction-band bottom. (0/−1) isn't settled, and came out 0.53 eV above the valence-band top and 0.61 eV below the conduction-band bottom. (−1/−2) lies 1.02 eV above the valence-band top and 0.13 eV below the conduction-band bottom.", "At a charge of −2, with one unpaired electron and 66% of the atoms' spin on one Cu and two Si, it has 4 Si at 2.25 to 2.28 Å, where Si had 4 Si at 2.36 Å. At a charge of −1, it has 4 Si at 2.26 to 2.32 Å, where Si had 4 Si at 2.36 Å. At a charge of 0, with one unpaired electron and 52% of the atoms' spin on one Cu and two Si, it has 4 Si at 2.27 to 2.38 Å, where Si had 4 Si at 2.36 Å. At a charge of +1, it has 4 Si at 2.30 to 2.48 Å, where Si had 4 Si at 2.36 Å.", "The defect's own relaxation in HSE06 gained 0.07 eV at +1, 0.05 eV at 0, 0.03 eV at −1, 0.02 eV at −2 and 0.01 eV at −3.", "The following capture's numbers are only for information, and aren't settled, since its level isn't. At a charge of 0 the defect can capture an electron from the conduction-band bottom, which frees 0.61 eV. The atoms then move, by 1.8 amu^½ Å in mass-weighted distance, and give 0.20 eV to phonons, so the emission peaks at 0.42 eV. By the forces that set off that motion, the phonons' mean energy is 37 meV, and so the Huang–Rhys factor is 5.3. That makes the band 0.20 eV wide at half its height in the cold, and 0.26 eV at 300 K. The two states' parabolas cross 0.22 eV up, which is the classical barrier to capture without light. Any error in HSE06's gap passes into these energies.", "Where Cu has a partly filled d or f shell, its levels are less sure, since its starting structures and spins come from semilocal functionals, and a hybrid too can misplace such a shell. That near the conduction-band bottom, and at so high a charge, (−1/−2) may not lie in the gap at all, given the error of the correction for the cell's size.", "The remaining notes are on the crystal's structure and ground state.", "At its size, the gap in r²SCAN is typically 20 to 40% too narrow, by our tests, and can be under half the real one."]}, "run_times": {"this_property": ["Our DFT code, r²SCAN single point (2 atoms, 6×6×6 k-mesh): 5 s on 4 vCPUs (Intel Xeon).", "Our DFT code, HSE06 single point with band energies (2 atoms, 7×7×7 k-mesh, bands at 3 k-points): 4 s on 16 vCPUs (Intel Xeon).", "Our DFT code, r²SCAN single point with band energies (2 atoms, 432 k-points, bands at 4 k-points): 5 s on 4 vCPUs (Intel Xeon).", "Our DFT code, r²SCAN DFPT Γ-point phonons, permittivity and Born charges with their ground state (2 atoms, 7×7×7 k-mesh, 12×12×12 k-mesh for the density and further k-points of its own for the field's response): 14 s on 4 vCPUs (Intel Xeon).", "pydefect, finite-size charge corrections, 26 runs: 1 to 3 s each on 4 vCPUs, summing to 59 s.", "Our DFT code, HSE06 single point of the perfect supercell for the step to the valence-band top (54 atoms, 1 k-point): 16 s on 16 vCPUs (Intel Xeon).", "Our DFT code, HSE06 single point with band edges for the step to the valence-band top (2 atoms, 576 k-points): 12 s on 16 vCPUs (Intel Xeon).", "Its runs, timed or not, include those on the perfect crystal, and the semilocal search for the defect's structures."]}}